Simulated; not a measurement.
{"formula": "YAl3", "space_group": "P6_3/mmc", "property": "relaxed structure and ground state", "method": {"name": "revPBE", "program": "dft", "in_general": "The crystal is relaxed with density functional theory in a plane-wave PAW code, using revPBE, a GGA functional, with spin. DFT starts from a learned potential's guess (PET-MAD or PET-OMat) where that lies near the starting structure, and from the starting structure too where the guess goes far. A few collinear magnetic orders are tried wherever a moment survives, and the relaxation keeps the starting symmetry unless such an order lowers it. All this is at 0 K, for perfectly ordered crystals, without zero-point energy, spin–orbit coupling, a Hubbard U or long-range dispersion forces."}, "values": {"volume_Å3_per_atom": 20.12, "density_g_per_cm3": 3.5, "formation_energy_eV_per_atom": -0.432, "band_gap_eV": 0.0, "magnetic_order": "none"}, "structure": {"cell": {"a": 6.327, "c": 4.643}, "sites": [["Y", "2c", "1/3", "2/3", 0.25], ["Al", "6h", 0.8541, 0.7082, 0.25]], "relaxed_in": "revPBE", "starting_structure": "a calculated one from the Materials Project", "before_relaxation": {"space_group": "P6_3/mmc", "cell": {"a": 6.266, "c": 4.595}, "sites": [["Y", "2c", "1/3", "2/3", 0.25], ["Al", "6h", 0.8548, 0.7096, 0.25]]}}, "notes_on_the_results": {"notes": ["Relaxed YAl₃: space group P6_3/mmc, 8 atoms in the primitive cell, 20.12 Å³ per atom, 3.50 g/cm³", "Neighbours: Y has 12 Al (6 at 3.10 and 6 at 3.17 Å) [anticuboctahedron]. Al has 6 Al (2 at 2.77 and 4 at 2.82 Å) and 4 Y (2 at 3.10 and 2 at 3.17 Å).", "Formation energy: −0.432 eV per atom, from hcp Y (space group P6_3/mmc) and fcc Al (space group Fm-3m).", "Magnetism: no moments survive from a start with parallel spins.", "Band gap (revPBE): none, so it is a metal. The density of states at the Fermi level, averaged over about 0.1 eV, is 0.38 per eV per atom."]}, "run_times": {"this_calculation": ["revPBE single point, 4 runs (8 atoms): from 4 s (80 k-points, spin-polarised) to 6 s (288 k-points, spin-polarised, light settings) on 4 vCPUs (AMD EPYC), summing to 20 s.", "revPBE relaxation, 2 runs (8 atoms, 5 steps): 6 s (288 k-points) and 7 s (704 k-points) on 4 vCPUs (AMD EPYC).", "revPBE single point with band energies (8 atoms, 441 k-points, bands at 148 k-points): 6 s on 4 vCPUs (AMD EPYC).", "Together these used 2.6 vCPU-minutes."]}}